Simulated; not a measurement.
{"formula": "SrBeAsH", "space_group": "P3m1", "property": "refractive index and optical absorption", "method": {"name": "r²SCAN by independent particles, moved to HSE06's gap, without excitons, local fields, phonons or spin–orbit coupling", "program": "dft", "known_error": "In our tests on 54 crystals with direct gaps over 1.2 eV, it missed the refractive index measured below the gap by 3% on average, while Abbe numbers were about a quarter too high, and absorption near the edge was often only half the measured."}, "notes": ["The onsets share the error of HSE06's gap. In our tests on 150 semiconductors to which it gave 1 to 4 eV, HSE06 missed the measured gap by 0.3 eV on average, and was up to about 1 eV too narrow in ionic ones.", "The remaining notes are on the crystal's structure and ground state.", "The gap in r²SCAN is typically 20 to 30% too narrow, by our tests."], "caution": "Some of these results are doubtful; see the notes after them.", "structure": {"cell": {"a": 3.999, "c": 4.719}, "sites": [["Sr", "1a", 0, 0, 0], ["Be", "1b", "1/3", "2/3", 0.4327], ["As", "1c", "2/3", "1/3", 0.5339], ["H", "1b", "1/3", "2/3", 0.1236]], "relaxed_in": "r²SCAN", "starting_structure": "a calculated one from the Alexandria database"}, "values": {"refractive_index_at_long_wavelengths": 2.74, "electronic_permittivity": 7.53, "refractive_index_at_589_nm": 3.01, "refractive_index_at_589_nm_by_polarisation": {"across c": 3.07, "along c": 2.88}, "birefringence_at_long_wavelengths": 0.164, "birefringence_at_589_nm": 0.188, "abbe_number": null, "onset_of_direct_absorption_at_1_per_μm_eV": 3.05, "onset_above_band_gap_eV": 0.89, "onset_of_direct_absorption_at_10_per_μm_eV": 3.17, "direct_absorption_at_589_nm_per_μm": 0, "efficiency_of_an_ideal_solar_cell_0.5_μm_thick_by_direct_absorption_percent": 2.6}, "ground_state": {"method": "r²SCAN", "program": "dft", "energy_above_hull_meV_per_atom": 0, "magnetic_order": "none"}, "notes_on_the_results": {"notes": ["Every transition is moved up by 0.31 eV, which makes the least direct gap 3.05 eV, as in HSE06. The band gap in HSE06 is 2.17 eV, and without phonons nothing is absorbed between the two.", "The transition across r²SCAN's least direct gap, at M, is allowed: its Kane energy 2|p|²/m is 2.21 eV, as a mean over polarisations (1.3 across c and 4.1 along c).", "Up to 10 eV, the mean ε₂, smoothed by 0.1 eV, has a peak of 16 at 4.2 eV.", "The mean index rises by 0.2476 from 656 to 486 nm, for an Abbe number of 8.1, which doesn't count, since with phonons the crystal would absorb some of that light across its indirect gap.", "Sunlight (AM1.5G) offers 11.2 mA/cm² above the band gap of 2.17 eV, of which a film 500 nm thick on a mirror, with no reflection at its front, absorbs 1.6 by direct transitions. With only the radiative loss of a perfect absorber with that gap, a film's efficiency would be 2.6%. With so indirect a gap a real film also absorbs with a phonon's help, as silicon does, and could be far more efficient."]}, "run_times": {"this_property": ["HSE06 single point with band energies (4 atoms, 144 k-points, bands at 1 k-point): 6 s on 16 vCPUs (AMD EPYC).", "r²SCAN single point with independent-particle optics (4 atoms, 288 k-points, 34 bands, k·p interpolation between the k-points): 13 s on 4 vCPUs (AMD EPYC).", "r²SCAN single point with independent-particle optics (4 atoms, 288 k-points, 1 k-point for the optics, 13 empty bands): 4 s on 4 vCPUs (AMD EPYC).", "Together these used 2.7 vCPU-minutes."]}}